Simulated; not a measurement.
{"formula": "NaLi2BP2O8", "space_group": "P-1", "property": "infrared spectrum", "method": {"name": "r²SCAN, from the harmonic vibrations at Γ and the Born charges", "program": "dft", "known_error": "In our tests of r²SCAN on 200 measured infrared and Raman lines of 41 crystals, half of the frequencies were within 1.6% and nine in ten within 7%, soft ones worst, but no intensity was compared with a measurement."}, "notes": ["By symmetry, the optical modes are 42Ag, seen in Raman spectra alone; and 39Au, seen in infrared spectra alone.", "Only a few kinds of bond are examined in naming a mode's motion, so it may also stretch others.", "The lines are at their harmonic, transverse frequencies. Stability away from Γ wasn't calculated. Intensities are areas, averaged over directions and for a mole of the formula as it's written. A relative one has the largest as 100, and is null where symmetry forbids the line. Only the main shares of the kinetic energy are given.", "The remaining notes are on the crystal's structure and ground state.", "The gap in r²SCAN is typically 20 to 30% too narrow, by our tests."], "caution": "Some of these results are doubtful; see the notes after them.", "structure": {"cell": {"a": 5.422, "b": 7.381, "c": 7.983, "alpha": 76.73, "beta": 70.82, "gamma": 87.43}, "sites": [["Na", "2i", 0.2458, 0.1185, 0.2435], ["Li", "2i", 0.1905, 0.4984, 0.3575], ["Li", "2i", 0.3563, 0.4683, 0.9038], ["B", "2i", 0.2489, 0.0469, 0.7339], ["P", "2i", 0.1224, 0.7731, 0.0465], ["P", "2i", 0.3543, 0.7502, 0.5542], ["O", "2i", 0.0034, 0.8622, 0.2163], ["O", "2i", 0.0867, 0.2865, 0.0161], ["O", "2i", 0.1437, 0.6243, 0.555], ["O", "2i", 0.2243, 0.9348, 0.6074], ["O", "2i", 0.3001, 0.6213, 0.0961], ["O", "2i", 0.3032, 0.9322, 0.8935], ["O", "2i", 0.4672, 0.1827, 0.649], ["O", "2i", 0.487, 0.3347, 0.3243]], "relaxed_in": "r²SCAN", "starting_structure": "a measured one from the Crystallography Open Database"}, "values": {"infrared_active_lines": 39, "strongest_line_cm-1": 1029, "its_intensity_km_per_mol": 1997, "total_intensity_km_per_mol": 9420, "highest_polar_longitudinal_frequency_cm-1": 1286, "lines": [{"frequency_cm-1": 74, "symmetry": "Ag", "relative_intensity": null, "raman_active": true, "kinetic_energy": "O 53%, Na 38%"}, {"frequency_cm-1": 107, "symmetry": "Ag", "relative_intensity": null, "raman_active": true, "kinetic_energy": "O 54%, Na 26%, P 17%"}, {"frequency_cm-1": 117, "symmetry": "Au", "relative_intensity": 3, "raman_active": false, "kinetic_energy": "Na 77%, O 17%"}, {"frequency_cm-1": 119, "symmetry": "Au", "relative_intensity": 1, "raman_active": false, "kinetic_energy": "O 50%, Na 35%"}, {"frequency_cm-1": 124, "symmetry": "Ag", "relative_intensity": null, "raman_active": true, "kinetic_energy": "O 76%"}, {"frequency_cm-1": 129, "symmetry": "Ag", "relative_intensity": null, "raman_active": true, "kinetic_energy": "Na 52%, O 32%"}, {"frequency_cm-1": 147, "symmetry": "Ag", "relative_intensity": null, "raman_active": true, "kinetic_energy": "O 59%, Na 31%"}, {"frequency_cm-1": 153, "symmetry": "Au", "relative_intensity": 0, "raman_active": false, "kinetic_energy": "O 63%, Na 30%"}, {"frequency_cm-1": 172, "symmetry": "Au", "relative_intensity": 1, "raman_active": false, "kinetic_energy": "O 52%, Na 27%"}, {"frequency_cm-1": 174, "symmetry": "Ag", "relative_intensity": null, "raman_active": true, "kinetic_energy": "O 52%, Na 33%"}, {"frequency_cm-1": 193, "symmetry": "Ag", "relative_intensity": null, "raman_active": true, "kinetic_energy": "O 60%, Na 28%"}, {"frequency_cm-1": 194, "symmetry": "Au", "relative_intensity": 0, "raman_active": false, "kinetic_energy": "O 79%"}, {"frequency_cm-1": 208, "symmetry": "Ag", "relative_intensity": null, "raman_active": true, "kinetic_energy": "O 77%"}, {"frequency_cm-1": 214, "symmetry": "Ag", "relative_intensity": null, "raman_active": true, "kinetic_energy": "O 70%, P 22%"}, {"frequency_cm-1": 219, "symmetry": "Au", "relative_intensity": 0, "raman_active": false, "kinetic_energy": "O 74%, Li 16%"}, {"frequency_cm-1": 229, "symmetry": "Au", "relative_intensity": 3, "raman_active": false, "kinetic_energy": "Na 74%, O 20%"}, {"frequency_cm-1": 232, "symmetry": "Ag", "relative_intensity": null, "raman_active": true, "kinetic_energy": "Na 51%, O 37%"}, {"frequency_cm-1": 252, "symmetry": "Ag", "relative_intensity": null, "raman_active": true, "kinetic_energy": "O 59%, Na 17%"}, {"frequency_cm-1": 266, "symmetry": "Au", "relative_intensity": 0, "raman_active": false, "kinetic_energy": "O 62%, P 22%"}, {"frequency_cm-1": 277, "symmetry": "Ag", "relative_intensity": null, "raman_active": true, "kinetic_energy": "O 64%, P 17%, Li 16%"}, {"frequency_cm-1": 278, "symmetry": "Au", "relative_intensity": 0, "raman_active": false, "kinetic_energy": "O 75%"}, {"frequency_cm-1": 292, "symmetry": "Au", "relative_intensity": 4, "raman_active": false, "kinetic_energy": "O 62%, Li 30%"}, {"frequency_cm-1": 298, "symmetry": "Ag", "relative_intensity": null, "raman_active": true, "kinetic_energy": "O 72%"}, {"frequency_cm-1": 320, "symmetry": "Ag", "relative_intensity": null, "raman_active": true, "kinetic_energy": "O 40%, Li 38%, P 19%"}, {"frequency_cm-1": 320, "symmetry": "Au", "relative_intensity": 3, "raman_active": false, "kinetic_energy": "O 48%, Li 46%"}, {"frequency_cm-1": 328, "symmetry": "Au", "relative_intensity": 6, "raman_active": false, "kinetic_energy": "O 49%, Li 42%"}, {"frequency_cm-1": 329, "symmetry": "Ag", "relative_intensity": null, "raman_active": true, "kinetic_energy": "O 44%, Li 41%"}, {"frequency_cm-1": 340, "symmetry": "Au", "relative_intensity": 1, "raman_active": false, "kinetic_energy": "O 89%"}, {"frequency_cm-1": 350, "symmetry": "Ag", "relative_intensity": null, "raman_active": true, "kinetic_energy": "O 52%, Li 35%"}, {"frequency_cm-1": 373, "symmetry": "Au", "relative_intensity": 15, "raman_active": false, "kinetic_energy": "Li 48%, O 46%"}, {"frequency_cm-1": 376, "symmetry": "Ag", "relative_intensity": null, "raman_active": true, "kinetic_energy": "Li 62%, O 31%"}, {"frequency_cm-1": 378, "symmetry": "Au", "relative_intensity": 2, "raman_active": false, "kinetic_energy": "O 72%, Li 25%"}, {"frequency_cm-1": 385, "symmetry": "Ag", "relative_intensity": null, "raman_active": true, "kinetic_energy": "O 52%, Li 40%"}, {"frequency_cm-1": 398, "symmetry": "Au", "relative_intensity": 12, "raman_active": false, "kinetic_energy": "O 54%, Li 44%"}, {"frequency_cm-1": 401, "symmetry": "Au", "relative_intensity": 7, "raman_active": false, "kinetic_energy": "O 48%, Li 47%"}, {"frequency_cm-1": 404, "symmetry": "Ag", "relative_intensity": null, "raman_active": true, "kinetic_energy": "O 49%, Li 41%"}, {"frequency_cm-1": 417, "symmetry": "Ag", "relative_intensity": null, "raman_active": true, "kinetic_energy": "Li 49%, O 45%"}, {"frequency_cm-1": 420, "symmetry": "Au", "relative_intensity": 2, "raman_active": false, "kinetic_energy": "Li 51%, O 40%"}, {"frequency_cm-1": 435, "symmetry": "Ag", "relative_intensity": null, "raman_active": true, "kinetic_energy": "O 62%, Li 31%"}, {"frequency_cm-1": 455, "symmetry": "Ag", "relative_intensity": null, "raman_active": true, "kinetic_energy": "O 83%"}, {"frequency_cm-1": 460, "symmetry": "Au", "relative_intensity": 20, "raman_active": false, "kinetic_energy": "O 64%, Li 26%"}, {"frequency_cm-1": 483, "symmetry": "Au", "relative_intensity": 12, "raman_active": false, "kinetic_energy": "O 58%, Li 27%"}, {"frequency_cm-1": 486, "symmetry": "Ag", "relative_intensity": null, "raman_active": true, "kinetic_energy": "Li 42%, O 40%"}, {"frequency_cm-1": 511, "symmetry": "Ag", "relative_intensity": null, "raman_active": true, "kinetic_energy": "O 64%, P 19%"}, {"frequency_cm-1": 519, "symmetry": "Au", "relative_intensity": 6, "raman_active": false, "kinetic_energy": "Li 55%, O 36%"}, {"frequency_cm-1": 534, "symmetry": "Au", "relative_intensity": 0, "raman_active": false, "kinetic_energy": "O 58%, P 20%"}, {"frequency_cm-1": 539, "symmetry": "Ag", "relative_intensity": null, "raman_active": true, "kinetic_energy": "O 44%, Li 38%"}, {"frequency_cm-1": 541, "symmetry": "Au", "relative_intensity": 34, "raman_active": false, "kinetic_energy": "O 56%, Li 20%, P 19%"}, {"frequency_cm-1": 547, "symmetry": "Ag", "relative_intensity": null, "raman_active": true, "kinetic_energy": "O 67%, P 20%"}, {"frequency_cm-1": 565, "symmetry": "Ag", "relative_intensity": null, "raman_active": true, "kinetic_energy": "Li 55%, O 37%"}, {"frequency_cm-1": 567, "symmetry": "Au", "relative_intensity": 1, "raman_active": false, "kinetic_energy": "O 59%, P 22%, Li 18%"}, {"frequency_cm-1": 573, "symmetry": "Ag", "relative_intensity": null, "raman_active": true, "kinetic_energy": "O 59%, P 24%"}, {"frequency_cm-1": 583, "symmetry": "Au", "relative_intensity": 2, "raman_active": false, "kinetic_energy": "O 65%, P 20%"}, {"frequency_cm-1": 598, "symmetry": "Ag", "relative_intensity": null, "raman_active": true, "kinetic_energy": "O 74%, P 22%"}, {"frequency_cm-1": 605, "symmetry": "Au", "relative_intensity": 10, "raman_active": false, "kinetic_energy": "O 78%"}, {"frequency_cm-1": 646, "symmetry": "Ag", "relative_intensity": null, "raman_active": true, "kinetic_energy": "O 75%"}, {"frequency_cm-1": 662, "symmetry": "Au", "relative_intensity": 0, "raman_active": false, "kinetic_energy": "O 77%"}, {"frequency_cm-1": 691, "symmetry": "Au", "relative_intensity": 1, "raman_active": false, "kinetic_energy": "O 61%, P 32%"}, {"frequency_cm-1": 708, "symmetry": "Ag", "relative_intensity": null, "raman_active": true, "kinetic_energy": "O 83%"}, {"frequency_cm-1": 832, "symmetry": "Au", "relative_intensity": 4, "raman_active": false, "kinetic_energy": "B 46%, O 46%"}, {"frequency_cm-1": 839, "symmetry": "Ag", "relative_intensity": null, "raman_active": true, "kinetic_energy": "O 50%, B 39%"}, {"frequency_cm-1": 892, "symmetry": "Au", "relative_intensity": 96, "raman_active": false, "kinetic_energy": "O 70%, P 24%", "motion": "stretches P–O"}, {"frequency_cm-1": 903, "symmetry": "Ag", "relative_intensity": null, "raman_active": true, "kinetic_energy": "O 70%, B 19%", "motion": "stretches P–O and B–O"}, {"frequency_cm-1": 905, "symmetry": "Au", "relative_intensity": 9, "raman_active": false, "kinetic_energy": "B 46%, O 45%"}, {"frequency_cm-1": 930, "symmetry": "Au", "relative_intensity": 14, "raman_active": false, "kinetic_energy": "B 65%, O 23%", "motion": "stretches B–O"}, {"frequency_cm-1": 936, "symmetry": "Ag", "relative_intensity": null, "raman_active": true, "kinetic_energy": "O 48%, B 47%", "motion": "stretches B–O"}, {"frequency_cm-1": 948, "symmetry": "Ag", "relative_intensity": null, "raman_active": true, "kinetic_energy": "B 50%, P 27%, O 23%"}, {"frequency_cm-1": 992, "symmetry": "Ag", "relative_intensity": null, "raman_active": true, "kinetic_energy": "O 46%, B 28%, P 25%", "motion": "stretches P–O"}, {"frequency_cm-1": 1027, "symmetry": "Ag", "relative_intensity": null, "raman_active": true, "kinetic_energy": "O 66%, P 19%", "motion": "stretches P–O"}, {"frequency_cm-1": 1029, "symmetry": "Au", "relative_intensity": 100, "raman_active": false, "kinetic_energy": "O 61%, P 25%", "motion": "stretches P–O"}, {"frequency_cm-1": 1050, "symmetry": "Au", "relative_intensity": 15, "raman_active": false, "kinetic_energy": "O 71%, P 17%", "motion": "stretches P–O and B–O"}, {"frequency_cm-1": 1060, "symmetry": "Ag", "relative_intensity": null, "raman_active": true, "kinetic_energy": "O 92%", "motion": "stretches P–O"}, {"frequency_cm-1": 1102, "symmetry": "Au", "relative_intensity": 3, "raman_active": false, "kinetic_energy": "O 62%, B 26%", "motion": "stretches P–O and B–O"}, {"frequency_cm-1": 1114, "symmetry": "Au", "relative_intensity": 6, "raman_active": false, "kinetic_energy": "O 62%, B 21%, P 17%", "motion": "stretches P–O"}, {"frequency_cm-1": 1117, "symmetry": "Ag", "relative_intensity": null, "raman_active": true, "kinetic_energy": "O 57%, B 26%, P 17%", "motion": "stretches P–O and B–O"}, {"frequency_cm-1": 1141, "symmetry": "Au", "relative_intensity": 0, "raman_active": false, "kinetic_energy": "O 73%, P 26%", "motion": "stretches P–O"}, {"frequency_cm-1": 1167, "symmetry": "Ag", "relative_intensity": null, "raman_active": true, "kinetic_energy": "O 65%, P 33%", "motion": "stretches P–O"}, {"frequency_cm-1": 1177, "symmetry": "Au", "relative_intensity": 41, "raman_active": false, "kinetic_energy": "O 56%, P 42%", "motion": "stretches P–O"}, {"frequency_cm-1": 1187, "symmetry": "Ag", "relative_intensity": null, "raman_active": true, "kinetic_energy": "O 55%, P 44%", "motion": "stretches P–O"}, {"frequency_cm-1": 1193, "symmetry": "Ag", "relative_intensity": null, "raman_active": true, "kinetic_energy": "O 59%, P 40%", "motion": "stretches P–O"}, {"frequency_cm-1": 1196, "symmetry": "Au", "relative_intensity": 29, "raman_active": false, "kinetic_energy": "O 56%, P 42%", "motion": "stretches P–O"}]}, "ground_state": {"method": "r²SCAN", "program": "dft", "energy_above_hull_meV_per_atom": 0, "magnetic_order": "none"}, "notes_on_the_results": {"notes": ["The second strongest line, at 892 cm⁻¹, is 96% as strong as the strongest, so a small error could make them change places.", "The Born charges, as means over directions and each element's atoms, are 1.12 for Na, 1.11 for Li, 2.56 for B, 3.34 for P and −1.57 for O. A line's dipole needn't follow from the mean Born charges, since their principal values run from 1.95 to 3.14 for B and from −2.89 to −0.89 for O."]}, "run_times": {"this_property": ["r²SCAN DFPT Γ-point phonons, permittivity and Born charges with their ground state (28 atoms, 45 k-points, further k-points of its own for the field's response): 58 s on 16 vCPUs (AMD EPYC)."]}}